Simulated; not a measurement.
{"series": "The In–Pt system: Hall coefficients", "what_changes": "the structure, and the share of Pt where the formulas differ", "about": "These values are gathered from the members' own records, and the series may have further members that aren't given here. A pair of members is compared in the methods that have both. The methods disagree on it if two put it in opposite orders, each by more than any stated margin, and it's otherwise too close to tell if one is within that margin. Signs are counted likewise. A percentage is null where the mean size is within the margin. Agreement between methods doesn't show that they're right.", "quantities": [{"quantity": "the mean weak-field Hall coefficient at 295 K, for equal mean free paths, in 1e-10 m³/C", "methods_and_checks": ["Plane-wave PAW DFT, on perfect crystals at zero pressure, some of which may really be disordered, or stable only at another pressure or temperature. The main method is r²SCAN. Every method takes the main one's 0 K lattice. The transport is semiclassical, and the scattering isn't calculated: all states are assumed to have equal paths. The mean is a third of the Hall tensor's trace, and is negative for electrons. Our Hall coefficients missed their lab check, which was fixed beforehand for equal paths. In 15 nonmagnetic compounds at room temperature, two of them silicides and none an aluminide, the main method's differed from the measured ones by a median 59%, with one sign wrong, and 5 of 14 elements' signs were wrong too. For equal times the compounds' differed by 57%, with no sign wrong. With the phonons' own scattering they differed by 39%, with no sign wrong, in the 14 that gave a value. Most of the measurements are of films or were read off figures, and three doubtful ones were left out. Other studies of three of our worst misses, which we looked for only afterwards, differ from those used by up to tenfold and lie nearer to ours, so these figures may overstate our errors up to twofold."], "members": [{"member": "Pt3In7 (Im-3m)", "note": "In HSE06 the program warned of a possible lower state, with a gap or unpaired spins, though true metals can get that warning too. None was searched for. The mean Hall coefficient's sign depends on the scattering: r²SCAN's for equal paths is the opposite of that for equal times, and so may be wrong. In r²SCAN its bands' parts of the mean Hall coefficient for equal paths nearly cancel, so unequal scattering could change even its sign.", "r²SCAN": 2.48, "PBEsol": 2.7, "LAK": 2.45, "HSE06": 2.44, "r²SCAN with spin–orbit coupling": 2.3}, {"member": "PtIn2 (Fm-3m)", "note": "In HSE06 the program warned of a possible lower state, with a gap or unpaired spins, though true metals can get that warning too. None was searched for.", "r²SCAN": 0.646, "PBEsol": 0.638, "LAK": 0.653, "HSE06": 0.65, "r²SCAN with spin–orbit coupling": 0.675}, {"member": "Pt2In3 (P-3m1)", "r²SCAN": 4.69, "PBEsol": 4.43, "LAK": 5.51, "HSE06": 4.27, "r²SCAN with spin–orbit coupling": 5.29}, {"member": "PtIn (C2/m)", "note": "In r²SCAN its bands' parts of the mean Hall coefficient for equal paths nearly cancel, so unequal scattering could change even its sign. In r²SCAN its ρλ differs 2.7-fold between directions, so a polycrystal's Hall coefficient can lie far from this mean.", "r²SCAN": 0.078, "PBEsol": 0.218, "LAK": 0.104, "HSE06": -0.15, "r²SCAN with spin–orbit coupling": 0.265}, {"member": "Pt13In9 (C2/m)", "note": "The mean Hall coefficient's sign depends on the scattering: r²SCAN's for equal paths is the opposite of that for equal times, and so may be wrong. In r²SCAN its bands' parts of the mean Hall coefficient for equal paths nearly cancel, so unequal scattering could change even its sign.", "r²SCAN": -1.89, "PBEsol": -1.45, "LAK": -2.01, "HSE06": -2.2, "r²SCAN with spin–orbit coupling": -1.2}, {"member": "Pt3In (Pm-3m)", "note": "In HSE06 the program warned of a possible lower state, with a gap or unpaired spins, though true metals can get that warning too. None was searched for.", "r²SCAN": 2.48, "PBEsol": 2.33, "LAK": 2.65, "HSE06": 2.86, "r²SCAN with spin–orbit coupling": 3.0}], "agreement": {"margin": 0.05, "all methods": {"on_each_member's_sign": {"agree": 5, "disagree": 1}, "on_each_pair's_order": {"agree": 14, "disagree": 1}}, "PBEsol against r²SCAN": {"on_each_member's_sign": {"agree": 6, "disagree": 0}, "on_each_pair's_order": {"agree": 14, "disagree": 0, "too_close_to_tell": 1}, "mean_difference": 0.0637, "mean_absolute_difference_as_percent_of_the_mean_size": 9.9, "mean_absolute_difference_in_changes_between_members_as_percent_of_their_mean_size": 11.3}, "LAK against r²SCAN": {"on_each_member's_sign": {"agree": 6, "disagree": 0}, "on_each_pair's_order": {"agree": 14, "disagree": 0, "too_close_to_tell": 1}, "mean_difference": 0.145, "mean_absolute_difference_as_percent_of_the_mean_size": 9.6, "mean_absolute_difference_in_changes_between_members_as_percent_of_their_mean_size": 12.7}, "HSE06 against r²SCAN": {"on_each_member's_sign": {"agree": 5, "disagree": 1}, "on_each_pair's_order": {"agree": 14, "disagree": 0, "too_close_to_tell": 1}, "mean_difference": -0.102, "mean_absolute_difference_as_percent_of_the_mean_size": 11.3, "mean_absolute_difference_in_changes_between_members_as_percent_of_their_mean_size": 12.2}, "r²SCAN with spin–orbit coupling against r²SCAN": {"on_each_member's_sign": {"agree": 6, "disagree": 0}, "on_each_pair's_order": {"agree": 14, "disagree": 0, "too_close_to_tell": 1}, "mean_difference": 0.308, "mean_absolute_difference_as_percent_of_the_mean_size": 18.0, "mean_absolute_difference_in_changes_between_members_as_percent_of_their_mean_size": 15.3}}}, {"quantity": "the mean weak-field Hall coefficient at 295 K, for equal relaxation times, in 1e-10 m³/C", "methods_and_checks": ["Plane-wave PAW DFT, on perfect crystals at zero pressure, some of which may really be disordered, or stable only at another pressure or temperature. The main method is r²SCAN. Every method takes the main one's 0 K lattice. The transport is semiclassical, and the scattering isn't calculated: all states are assumed to have equal times. The mean is a third of the Hall tensor's trace, and is negative for electrons. Our Hall coefficients missed their lab check, which was fixed beforehand for equal paths. In 15 nonmagnetic compounds at room temperature, two of them silicides and none an aluminide, the main method's differed from the measured ones by a median 59%, with one sign wrong, and 5 of 14 elements' signs were wrong too. For equal times the compounds' differed by 57%, with no sign wrong. With the phonons' own scattering they differed by 39%, with no sign wrong, in the 14 that gave a value. Most of the measurements are of films or were read off figures, and three doubtful ones were left out. Other studies of three of our worst misses, which we looked for only afterwards, differ from those used by up to tenfold and lie nearer to ours, so these figures may overstate our errors up to twofold."], "members": [{"member": "Pt3In7 (Im-3m)", "note": "In HSE06 the program warned of a possible lower state, with a gap or unpaired spins, though true metals can get that warning too. None was searched for. The mean Hall coefficient's sign depends on the scattering: r²SCAN's for equal paths is the opposite of that for equal times, and so may be wrong. In r²SCAN its bands' parts of the mean Hall coefficient for equal paths nearly cancel, so unequal scattering could change even its sign.", "r²SCAN": -1.13, "PBEsol": -0.641, "LAK": -0.837, "HSE06": -1.37, "r²SCAN with spin–orbit coupling": -0.628}, {"member": "PtIn2 (Fm-3m)", "note": "In HSE06 the program warned of a possible lower state, with a gap or unpaired spins, though true metals can get that warning too. None was searched for.", "r²SCAN": 1.35, "PBEsol": 1.38, "LAK": 1.37, "HSE06": 1.27, "r²SCAN with spin–orbit coupling": 1.19}, {"member": "Pt2In3 (P-3m1)", "r²SCAN": 5.1, "PBEsol": 5.25, "LAK": 5.32, "HSE06": 4.83, "r²SCAN with spin–orbit coupling": 5.36}, {"member": "PtIn (C2/m)", "note": "In r²SCAN its bands' parts of the mean Hall coefficient for equal paths nearly cancel, so unequal scattering could change even its sign. In r²SCAN its ρλ differs 2.7-fold between directions, so a polycrystal's Hall coefficient can lie far from this mean.", "r²SCAN": 1.66, "PBEsol": 1.78, "LAK": 1.63, "HSE06": 1.53, "r²SCAN with spin–orbit coupling": 2.09}, {"member": "Pt13In9 (C2/m)", "note": "The mean Hall coefficient's sign depends on the scattering: r²SCAN's for equal paths is the opposite of that for equal times, and so may be wrong. In r²SCAN its bands' parts of the mean Hall coefficient for equal paths nearly cancel, so unequal scattering could change even its sign.", "r²SCAN": 0.606, "PBEsol": 0.724, "LAK": 0.483, "HSE06": 0.417, "r²SCAN with spin–orbit coupling": 0.846}, {"member": "Pt3In (Pm-3m)", "note": "In HSE06 the program warned of a possible lower state, with a gap or unpaired spins, though true metals can get that warning too. None was searched for.", "r²SCAN": 2.63, "PBEsol": 2.56, "LAK": 2.68, "HSE06": 2.67, "r²SCAN with spin–orbit coupling": 2.69}], "agreement": {"margin": 0.05, "all methods": {"on_each_member's_sign": {"agree": 6, "disagree": 0}, "on_each_pair's_order": {"agree": 15, "disagree": 0}}, "PBEsol against r²SCAN": {"on_each_member's_sign": {"agree": 6, "disagree": 0}, "on_each_pair's_order": {"agree": 15, "disagree": 0}, "mean_difference": 0.14, "mean_absolute_difference_as_percent_of_the_mean_size": 7.8, "mean_absolute_difference_in_changes_between_members_as_percent_of_their_mean_size": 8.4}, "LAK against r²SCAN": {"on_each_member's_sign": {"agree": 6, "disagree": 0}, "on_each_pair's_order": {"agree": 15, "disagree": 0}, "mean_difference": 0.0717, "mean_absolute_difference_as_percent_of_the_mean_size": 5.9, "mean_absolute_difference_in_changes_between_members_as_percent_of_their_mean_size": 7.6}, "HSE06 against r²SCAN": {"on_each_member's_sign": {"agree": 6, "disagree": 0}, "on_each_pair's_order": {"agree": 15, "disagree": 0}, "mean_difference": -0.145, "mean_absolute_difference_as_percent_of_the_mean_size": 7.6, "mean_absolute_difference_in_changes_between_members_as_percent_of_their_mean_size": 5.6}, "r²SCAN with spin–orbit coupling against r²SCAN": {"on_each_member's_sign": {"agree": 6, "disagree": 0}, "on_each_pair's_order": {"agree": 15, "disagree": 0}, "mean_difference": 0.222, "mean_absolute_difference_as_percent_of_the_mean_size": 13.2, "mean_absolute_difference_in_changes_between_members_as_percent_of_their_mean_size": 11.8}}}, {"quantity": "the transverse magnetoresistance at 295 K, in 10 T and for a path of 10 nm, in %", "methods_and_checks": ["Plane-wave PAW DFT, on perfect crystals at zero pressure, some of which may really be disordered, or stable only at another pressure or temperature. The main method is r²SCAN. Every method takes the main one's 0 K lattice. The transport is semiclassical, and the scattering isn't calculated: all states are assumed to have equal paths. It's a mean over three axes at right angles, and has no lab check."], "members": [{"member": "Pt3In7 (Im-3m)", "note": "In HSE06 the program warned of a possible lower state, with a gap or unpaired spins, though true metals can get that warning too. None was searched for.", "r²SCAN": 4.3, "PBEsol": 4.3, "LAK": 4.2, "HSE06": 4.3, "r²SCAN with spin–orbit coupling": 3.9}, {"member": "PtIn2 (Fm-3m)", "note": "In HSE06 the program warned of a possible lower state, with a gap or unpaired spins, though true metals can get that warning too. None was searched for.", "r²SCAN": 0.41, "PBEsol": 0.45, "LAK": 0.37, "HSE06": 0.44, "r²SCAN with spin–orbit coupling": 0.3}, {"member": "Pt2In3 (P-3m1)", "r²SCAN": 0.98, "PBEsol": 1.0, "LAK": 0.87, "HSE06": 1.0, "r²SCAN with spin–orbit coupling": 0.73}, {"member": "PtIn (C2/m)", "r²SCAN": 2.3, "PBEsol": 2.3, "LAK": 2.4, "HSE06": 2.4, "r²SCAN with spin–orbit coupling": 1.8}, {"member": "Pt13In9 (C2/m)", "r²SCAN": 3.9, "PBEsol": 3.7, "LAK": 4.1, "HSE06": 3.8, "r²SCAN with spin–orbit coupling": 2.9}, {"member": "Pt3In (Pm-3m)", "note": "In HSE06 the program warned of a possible lower state, with a gap or unpaired spins, though true metals can get that warning too. None was searched for.", "r²SCAN": 0.67, "PBEsol": 0.66, "LAK": 0.75, "HSE06": 0.74, "r²SCAN with spin–orbit coupling": 0.64}], "agreement": {"margin": 0.01, "all methods": {"on_each_member's_sign": {"agree": 6, "disagree": 0}, "on_each_pair's_order": {"agree": 15, "disagree": 0}}, "PBEsol against r²SCAN": {"on_each_member's_sign": {"agree": 6, "disagree": 0}, "on_each_pair's_order": {"agree": 15, "disagree": 0}, "mean_difference": -0.025, "mean_absolute_difference_as_percent_of_the_mean_size": 2.1, "mean_absolute_difference_in_changes_between_members_as_percent_of_their_mean_size": 4.2}, "LAK against r²SCAN": {"on_each_member's_sign": {"agree": 6, "disagree": 0}, "on_each_pair's_order": {"agree": 15, "disagree": 0}, "mean_difference": 0.0217, "mean_absolute_difference_as_percent_of_the_mean_size": 5.0, "mean_absolute_difference_in_changes_between_members_as_percent_of_their_mean_size": 7.5}, "HSE06 against r²SCAN": {"on_each_member's_sign": {"agree": 6, "disagree": 0}, "on_each_pair's_order": {"agree": 15, "disagree": 0}, "mean_difference": 0.02, "mean_absolute_difference_as_percent_of_the_mean_size": 2.5, "mean_absolute_difference_in_changes_between_members_as_percent_of_their_mean_size": 4.0}, "r²SCAN with spin–orbit coupling against r²SCAN": {"on_each_member's_sign": {"agree": 6, "disagree": 0}, "on_each_pair's_order": {"agree": 15, "disagree": 0}, "mean_difference": -0.382, "mean_absolute_difference_as_percent_of_the_mean_size": 18.2, "mean_absolute_difference_in_changes_between_members_as_percent_of_their_mean_size": 20.3}}}, {"quantity": "the mean weak-field Hall coefficient at 295 K, for the phonons' own scattering, in 1e-10 m³/C", "methods_and_checks": ["Plane-wave PAW DFT, on perfect crystals at zero pressure, some of which may really be disordered, or stable only at another pressure or temperature. The main method is r²SCAN. The linearised Boltzmann equation was solved at 295 K, at each functional's own 0 K lattice and without spin–orbit coupling, with harmonic phonons and their couplings from density-functional perturbation theory. It leaves out thermal expansion, anharmonicity, defects and all other scattering. The mean is a third of the Hall tensor's trace, and is negative for electrons. Our Hall coefficients missed their lab check, which was fixed beforehand for equal paths. In 15 nonmagnetic compounds at room temperature, two of them silicides and none an aluminide, the main method's differed from the measured ones by a median 59%, with one sign wrong, and 5 of 14 elements' signs were wrong too. For equal times the compounds' differed by 57%, with no sign wrong. With the phonons' own scattering they differed by 39%, with no sign wrong, in the 14 that gave a value. Most of the measurements are of films or were read off figures, and three doubtful ones were left out. Other studies of three of our worst misses, which we looked for only afterwards, differ from those used by up to tenfold and lie nearer to ours, so these figures may overstate our errors up to twofold."], "members": [{"member": "PtIn2 (Fm-3m)", "note": "In HSE06 the program warned of a possible lower state, with a gap or unpaired spins, though true metals can get that warning too. None was searched for.", "r²SCAN": 1.58, "PBEsol": 1.59, "RPBE": 1.71}, {"member": "Pt2In3 (P-3m1)", "r²SCAN": 5.52}, {"member": "Pt3In (Pm-3m)", "note": "In HSE06 the program warned of a possible lower state, with a gap or unpaired spins, though true metals can get that warning too. None was searched for.", "r²SCAN": 3.72, "PBEsol": 3.49, "RPBE": 3.81}], "agreement": {"margin": 0.05, "all methods": {"on_each_member's_sign": {"agree": 2, "disagree": 0}, "on_each_pair's_order": {"agree": 1, "disagree": 0}}, "PBEsol against r²SCAN": {"on_each_member's_sign": {"agree": 2, "disagree": 0}, "on_each_pair's_order": {"agree": 1, "disagree": 0}, "mean_difference": -0.11, "mean_absolute_difference_as_percent_of_the_mean_size": 4.5, "mean_absolute_difference_in_changes_between_members_as_percent_of_their_mean_size": 11.2}, "RPBE against r²SCAN": {"on_each_member's_sign": {"agree": 2, "disagree": 0}, "on_each_pair's_order": {"agree": 1, "disagree": 0}, "mean_difference": 0.11, "mean_absolute_difference_as_percent_of_the_mean_size": 4.2, "mean_absolute_difference_in_changes_between_members_as_percent_of_their_mean_size": 1.9}}}]}